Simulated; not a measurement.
{"formula": "FeZn13", "space_group": "C2/m", "property": "plasma frequency and Fermi velocity", "method": {"name": "r²SCAN", "program": "The DFT code and BoltzTraP2 26.3.1", "known_error": "In our tests on 28 metals, its plasma frequencies missed the measured ones by 13% in the median and were mostly too high, most of all in the magnets Fe and FeSn, at 1.7 and 2.6 times the measured."}, "notes": ["BoltzTraP2 interpolated the bands from 2211 irreducible k-points. The sums over the Fermi surface are at 300 K, without spin–orbit coupling. The plasma frequency is Drude's, unscreened. All electrons are taken to have one mean free path λ, which isn't calculated. Correlations that make electrons heavier are left out.", "These are the figures of the magnetic order that is given, and can change much with that order.", "The remaining notes are on the crystal's structure and ground state.", "r²SCAN can give a metal moments that are too large, or that the real one lacks, and can choose the wrong order."], "caution": "The crystal's structure or ground state is in some doubt; see the notes after the results.", "structure": {"cell": {"a": 10.487, "b": 7.648, "c": 5.012, "beta": 100.87}, "sites": [["Fe", "2a", 0, 0, 0], ["Zn", "2c", 0, 0, 0.5], ["Zn", "4i", 0.2288, 0, 0.8844], ["Zn", "4i", 0.3841, 0, 0.5556], ["Zn", "8j", 0.0754, 0.2854, 0.8059], ["Zn", "8j", 0.1753, 0.184, 0.2992]], "relaxed_in": "r²SCAN", "starting_structure": "a measured one from the Crystallography Open Database"}, "values": {"plasma_frequency_eV": 4.91, "rms_fermi_velocity_1e5_m_per_s": 7.54, "resistivity_times_mean_free_path_1e-16_ohm_m2": 17.4, "lowest_plasma_frequency_eV": 4.56, "highest_plasma_frequency_eV": 5.08, "resistivity_times_mean_free_path_along_best_axis_1e-16_ohm_m2": 16.2, "resistivity_times_mean_free_path_along_worst_axis_1e-16_ohm_m2": 19.6, "spin_polarisation_of_current_percent": 48}, "ground_state": {"method": "r²SCAN", "program": "dft", "energy_above_hull_meV_per_atom": 0, "magnetic_order": "ferromagnetic"}, "notes_on_the_results": {"notes": ["The plasma frequency is 5.08 eV along b, 5.07 at 16° from the normal to the ab plane and 4.56 at 16° from a, with a root mean square of 4.91.", "The resistivity times λ is 16.2 × 10⁻¹⁶ Ω m² at 20° from the normal to the ab plane, 16.7 along b and 19.6 at 20° from a, with a harmonic mean of 17.4.", "The mean plasma frequency is 4.22 eV for the majority spin and 2.51 eV for the minority spin, which add in squares. In these sums the two spins have 0.11 and 0.12 states per eV and atom, with root-mean-square velocities of 9.47 and 5.29 × 10⁵ m/s. With one relaxation time, the current's spin polarisation is 48%, in favour of the majority spin.", "The remaining notes are on the crystal's structure and ground state.", "Learned potentials relaxed some other structures of this formula and put them higher, and DFT didn't calculate them, so one may still be lower."]}, "run_times": {"this_property": ["r²SCAN single point with band energies, 9 runs (14 atoms, 512 k-points, spin-polarised): from 76 s (bands at 320 k-points) to 2.4 min (bands at 737 k-points) on 16 vCPUs (AMD EPYC), summing to 17 min.", "BoltzTraP2, band interpolation and Boltzmann transport, 4 runs (14 atoms, 11 bands): from 13 s (116 irreducible k-points) to 51 s (2,211 irreducible k-points) on 4 vCPUs (AMD EPYC), summing to 1.7 min.", "Together these used 4.7 vCPU-hours."]}}